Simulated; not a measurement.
{"formula": "WTeO6", "space_group": "R-3", "property": "lattice thermal conductivity", "of": {"temperature_K": 600}, "method": {"name": "the phonons' Boltzmann equation with three-phonon, four-phonon and isotope scattering, and wave-like tunnelling between branches, on forces from r²SCAN", "program": "The DFT code, phono3py 4.13 and FourPhonon 1.3, with our own scripts for the force constants", "known_error": "In our test of r²SCAN near 300 K on 44 crystals that are bonded in three dimensions, it lay typically 13% above single crystals' measured values and 50% above polycrystals', and one in ten was off by a factor of 2."}, "notes": ["The conductivity is a mean over directions, for the perfect lattice as it is at 0 K, whether or not that survives to this temperature.", "The force constants were fitted to the forces in 170 randomly displaced supercells, with Born charges found by perturbation theory with r²SCAN.", "The strongest bonds set the cubic forces' share, which says little of a loosely held atom.", "The carriers' medians are weighted by the heat that each mode carries, and that of the free path needn't be the product of the other two. These medians follow whichever modes still carry the heat, so more scattering can raise them.", "Branches are counted from the lowest at each wavevector.", "The phonons' mesh has 1,089 wavevectors, and a listed mode's share of the heat is that of all its equivalent wavevectors together. The modes nearest Γ also stand for the longer waves that the mesh misses, so their shares, and those of the lowest frequencies, depend on the mesh.", "Tunnelling between branches is in the conductivity, and is left out of the shares of the heat and of the medians.", "The crystal is taken as perfectly ordered, and any mixing of its elements on one kind of site, as in a solid solution, would usually lower the conductivity, and greatly if their masses differ widely.", "Wavevectors q are in the reciprocal axes of the conventional cell.", "The values leave out spin–orbit coupling.", "The remaining notes are on the crystal's structure and ground state.", "The gap in r²SCAN is typically 20 to 30% too narrow, by our tests."], "values": {"conductivity_W_per_m_K": 13, "conductivity_by_axis_W_per_m_K": {"a": 12, "b": 12, "c": 16}, "isotopically_pure_conductivity_W_per_m_K": 13, "conductivity_in_100_nm_grains_W_per_m_K": 9.8, "conductivity_by_axis_within_one_100_nm_grain_W_per_m_K": {"a": 9.0, "b": 9.0, "c": 11}, "frequency_below_which_heat_is_carried_in_100_nm_grains_cm-1": {"50%": 105, "90%": 207}, "percent_of_heat_by_the_lowest_three_branches_in_100_nm_grains": 87, "lattice_thermal_diffusivity_mm2_per_s": 4.2, "isochoric_heat_capacity_MJ_per_m3_K": 3.09, "heat_carriers": {"median_free_path_nm": 19, "median_speed_km_per_s": 4.6, "median_lifetime_ps": 4.2, "percent_of_heat_capacity_that_carries_half_the_heat": 3.0}, "frequency_below_which_heat_is_carried_cm-1": {"50%": 95, "90%": 167}, "percent_of_heat_by_frequency_cm-1": {"0 to 50": 16, "50 to 100": 39, "100 to 150": 32, "150 to 200": 5, "200 to 250": 2, "250 to 300": 2, "over 300": 5}, "percent_of_heat_by_branch": {"1": 32, "2": 34, "3": 25, "4": 2, "5": 1, "6": 1, "7 to 24": 7}, "modes_that_carry_the_most_heat": [{"branch": 2, "at": "q = (1/11, 0, 0)", "equivalent_wavevectors": 6, "frequency_cm-1": 30, "speed_km_per_s": 5.0, "lifetime_ps": 43, "percent_of_heat": 3.3}, {"branch": 1, "at": "q = (1/11, 0, 0)", "equivalent_wavevectors": 6, "frequency_cm-1": 27, "speed_km_per_s": 4.9, "lifetime_ps": 37, "percent_of_heat": 2.7}, {"branch": 3, "at": "q = (1/11, 0, 0)", "equivalent_wavevectors": 6, "frequency_cm-1": 41, "speed_km_per_s": 6.8, "lifetime_ps": 15, "percent_of_heat": 2.1}, {"branch": 3, "at": "q = (0, 0, 1/3)", "equivalent_wavevectors": 2, "frequency_cm-1": 54, "speed_km_per_s": 6.2, "lifetime_ps": 37, "percent_of_heat": 2.1}, {"branch": 2, "at": "q = (0, 1/11, 1/3)", "equivalent_wavevectors": 6, "frequency_cm-1": 40, "speed_km_per_s": 4.4, "lifetime_ps": 33, "percent_of_heat": 2.1}, {"branch": 3, "at": "q = (1/11, 0, 1/3)", "equivalent_wavevectors": 6, "frequency_cm-1": 66, "speed_km_per_s": 5.8, "lifetime_ps": 12, "percent_of_heat": 1.3}, {"branch": 1, "at": "q = (0, 1/11, 1/3)", "equivalent_wavevectors": 6, "frequency_cm-1": 34, "speed_km_per_s": 3.3, "lifetime_ps": 28, "percent_of_heat": 1.0}, {"branch": 1, "at": "q = (1/11, 0, 1/3)", "equivalent_wavevectors": 6, "frequency_cm-1": 31, "speed_km_per_s": 2.8, "lifetime_ps": 38, "percent_of_heat": 1.0}], "heat_capacity_weighted_anharmonic_linewidth_percent_of_frequency": 2.9, "cubic_forces_at_classical_thermal_displacements_percent_of_harmonic": 18, "four_phonon_percent_of_heat_carrying_phonons_scattering": 8, "tunnelling_percent_of_conductivity": 5}, "structure": {"cell": {"a": 5.069, "c": 13.114}, "sites": [["W", "3a", 0, 0, 0], ["Te", "3b", 0, 0, 0.5], ["O", "18f", 0.0003, 0.3964, 0.2504]], "relaxed_in": "r²SCAN", "starting_structure": "a calculated one from the Alexandria database"}, "ground_state": {"method": "r²SCAN", "program": "dft", "energy_above_hull_meV_per_atom": 22, "magnetic_order": "none"}, "notes_on_the_results": {"notes": ["The conductivity would be 8% higher without four-phonon scattering, and 1% lower in the relaxation-time approximation.", "Our own correction for the longest sound waves, which phono3py's mesh samples poorly, gives 7% of the conductivity.", "The grains' walls are taken to scatter every phonon. The conductivity in grains includes 0.61 W/(m K) of tunnelling, which was calculated again with the walls' scattering added to the modes' widths. The values by axis within one grain include tunnelling.", "Tunnelling isn't calculated again for the mean values without four-phonon scattering and with one isotope of each element, but is held at 0.61 W/(m K).", "By the fitted force constants, the lowest optical mode at Γ is 185 cm⁻¹, moving the atoms mostly perpendicular to c, with 46% of its kinetic energy on O, 30% on W and 25% on Te; and the lowest mode of the waves that double the cell, at q = (0, 1/2, 1), is 68 cm⁻¹, with 51% of its kinetic energy on W, 39% on Te and 10% on O. A mode can be low because its atoms are heavy, so these shares needn't show which atom is held most loosely.", "A separate calculation of its harmonic spectrum, by frozen waves, found no imaginary mode at its own wavevectors."]}, "run_times": {"this_property": ["Drawing of randomly displaced supercells: 2 s on 4 vCPUs (AMD EPYC).", "r²SCAN single point, 174 runs: from 7 s (24 atoms, 9 k-points) to 25 s (40 atoms, 12 k-points) on 4 vCPUs (AMD EPYC), summing to 40 min.", "r²SCAN DFPT permittivity and Born charges with their ground state (8 atoms, 162 k-points, further k-points of its own for the field's response): 13 s on 16 vCPUs (AMD EPYC).", "phono3py and FourPhonon, phonon Boltzmann transport with three-phonon scattering and randomly sampled four-phonon processes, after a fit of force constants to given forces (8 atoms, 1,089 three-phonon q-points): 3.2 min on 16 vCPUs (AMD EPYC).", "Together these used 3.6 vCPU-hours."]}}